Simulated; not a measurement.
{"formula": "Cd2P6O17", "space_group": "P2_1/c", "property": "point defect", "of": {"defect": "S on O's site", "site": ["O", "4e", 0.4503, 0.6396, 0.5841]}, "method": {"name": "DD-RSH-CAM supercell at one k-point, with the atoms held where r²SCAN left them after a search in PBEsol, and corrected for its size", "program": "VASP 6.6.1, with our DFT code for the band gap and the permittivities, and pydefect 0.10.1 for the correction"}, "notes": ["An electron that might trap itself beside it wasn't sought. Only the nearest neighbours are listed, so longer bonds may be left out.", "In our tests on nine oxides of Zn, Cd or main-group metals, DD-RSH-CAM's gap was always wider than the measured one, by 0.7 eV on average. So this gap may be too wide, and levels may lie nearer one edge or both than is given.", "The remaining notes are on the crystal's structure and ground state.", "The gap in r²SCAN is typically 20 to 30% too narrow, by our tests."], "caution": "Some of these results are doubtful; see the notes after them.", "structure": {"cell": {"a": 5.518, "b": 18.145, "c": 7.64, "beta": 111.66}, "sites": [["Cd", "4e", 0.4042, 0.0722, 0.6421], ["P", "4e", 0.0064, 0.0299, 0.1948], ["P", "4e", 0.2123, 0.6773, 0.0269], ["P", "4e", 0.2354, 0.6689, 0.4216], ["O", "2a", 0, 0, 0], ["O", "4e", 0.0115, 0.1178, 0.1578], ["O", "4e", 0.0136, 0.1275, 0.5345], ["O", "4e", 0.1019, 0.7402, 0.4605], ["O", "4e", 0.2392, 0.5117, 0.279], ["O", "4e", 0.2654, 0.0113, 0.3423], ["O", "4e", 0.3228, 0.6875, 0.2538], ["O", "4e", 0.442, 0.6651, 0.9751], ["O", "4e", 0.4503, 0.6396, 0.5841]], "relaxed_in": "r²SCAN", "starting_structure": "a measured one from the Crystallography Open Database"}, "values": {"host_band_gap_eV": 9.56, "stable_charges": [2, 0], "transition_levels": [{"charges": "+2/0", "above_valence_band_eV": 3.23, "below_conduction_band_eV": 6.33}]}, "ground_state": {"method": "r²SCAN", "program": "our DFT code", "energy_above_hull_meV_per_atom": 2, "magnetic_order": "none"}, "notes_on_the_results": {"notes": ["By its imaginary polar vibration the perfect crystal would distort at 0 K, and these numbers are for the undistorted form.", "Charges from +2 to −2 were calculated, in a supercell of 150 atoms whose images lie 10.9 Å apart. There, at one mean-value k-point, away from Γ, VASP relaxed 17 defect structures with PBEsol, and then, with r²SCAN, the best at each charge that the defect held. A relaxation stops, often at its first step in the second functional, once it is predicted to gain under 4 meV more in the first or 8 meV in the second, and that gain is counted. One that runs out of steps may have up to 50 meV left. The size correction (after Kumagai and Oba) uses a static permittivity taken as 4.6 to 8.6 by axis. In our DFT code's perturbation theory with r²SCAN a polar vibration is imaginary, at 31i cm⁻¹, so the crystal has no static permittivity of its own, and that vibration is taken as real and very soft. Of three sites it is on the one that is lowest at a charge of 0, by 0.39 and 0.94 eV in PBEsol. Its other charges were started only there, and on another site its levels may differ. Of the nine sites that O has, only three were calculated.", "VASP then ran DD-RSH-CAM on three of the defect's structures and on the perfect cell, with the atoms held. Those are the states that were stable in r²SCAN or might become so, and the hybrid hasn't tested any other charge. The valence-band top is the perfect cell's highest level, moved by r²SCAN's step from its k-point to the true top, and the gap of 9.6 eV is DD-RSH-CAM's by our DFT code. DD-RSH-CAM's share of exact exchange falls from 100% at short range to 41% at long range, which is the inverse of the crystal's electronic permittivity, and is half way between at 0.4 Å.", "As the Fermi level rises through the gap, the defect's charge goes from +2 to 0. (+2/0) lies 3.23 eV above the valence-band top and 6.33 eV below the conduction-band bottom. It takes more than one electron at once (negative U), and there the charge +1 lies 0.18 eV higher. No negative state was found to be stable in the gap.", "Counting from the valence-band top, the study from r²SCAN's energies, in HSE06's gap of 6.4 eV, has (+2/+1) at 1.23 eV; (+1/0) at 1.31 eV. That puts (+2/+1) 5.22 eV and (+1/0) 5.14 eV below HSE06's conduction-band bottom.", "At a charge of 0, it has 1 P at 1.91 Å and 1 Cd at 2.66 Å, where O had 1 P at 1.46 Å and 1 Cd at 2.30 Å, and lies 0.7 Å off the site. At a charge of +2, it has 1 O at 1.70 Å, where O had 1 P at 1.46 Å (of which 1 P is now 2.08 Å away), and lies 1.1 Å off the site, and one O atom has moved 1.0 Å off its site.", "At a charge of +1, DD-RSH-CAM leaves a force of 1.5 eV/Å, net of any in the perfect cell, on an atom of a localised state that misses being stable by 0.18 eV, so that state might gain up to some tenths of an eV by relaxing."], "on_the_method": {"known_error": "This sort of defect wasn't checked systematically, but donors' levels deeper than 0.1 eV were 0.4 eV from measured ones on average, and anion vacancies' 0.2 eV."}}, "run_times": {"this_property": ["Our DFT code, r²SCAN DFPT permittivity and Born charges with their ground state (50 atoms, 16 k-points, further k-points of its own for the field's response): 37 s on 16 vCPUs (AMD EPYC).", "Our DFT code, RPA@r²SCAN dielectric matrix at one q-point with its ground state (50 atoms, 2 k-points, 2,966 empty bands, 100 eV screening cutoff): 4.0 min on 16 vCPUs (AMD EPYC).", "Our DFT code, DD-RSH-CAM single point (50 atoms, 10 k-points): 2.2 min on 32 vCPUs (Intel Xeon).", "Our DFT code, DD-RSH-CAM's screened stand-in single point with band energies (50 atoms, 10 k-points, bands at 3 k-points): 4.1 min on 32 vCPUs (Intel Xeon).", "Our DFT code, r²SCAN single point (50 atoms, 16 k-points): 8 s on 16 vCPUs (AMD EPYC).", "Our DFT code, HSE06 single point with band energies (50 atoms, 10 k-points, bands at 3 k-points): 4.5 min on 32 vCPUs (Intel Xeon).", "Our DFT code, r²SCAN single point with band energies (50 atoms, 24 k-points, bands at 4 k-points): 15 s on 16 vCPUs (AMD EPYC).", "Our DFT code, r²SCAN DFPT Γ-point phonons, permittivity and Born charges with their ground state (50 atoms, 16 k-points, further k-points of its own for the field's response): 6.1 min on 16 vCPUs (Intel Xeon).", "pydefect, finite-size charge corrections, 16 runs: 2 to 4 s each on 4 vCPUs (AMD EPYC), summing to 43 s.", "Its runs, timed or not, include those on the perfect crystal, and the semilocal search for the defect's structures."]}}